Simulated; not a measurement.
{"material": "amorphous Si₆₈Li₃₂ oxide", "family": "silicate glasses and oxynitrides", "design": {"base": "Si", "second": "Li", "second_percent": 32, "third": null, "third_percent": 0, "fourth": null, "fourth_percent": 0, "nitrogen": 0}, "nominal_atomic_percent": {"Li": 12.7, "O": 60.32, "Si": 26.98}, "method": "One cell of this glass, which learned potentials quenched from the melt and DFT then relaxed. One cell's values scatter about the glass's. Springs kept the hot anions from pairing. So fast a quench leaves more disorder than a real glass has, and the composition may really crystallise or unmix. VASP then calculated the cells in r²SCAN+rVV10 at one k-point, without spin. A cell counts as relaxed if no force is over 0.15 eV/Å. A learned potential proposes how the ions follow a strain or a field, and directions in which it slides are pinned. That can leave one cell's modulus a fifth too high. The moduli are Voigt's averages, an upper bound. Neighbours are counted within 1.32 times the cation's usual distance to its three nearest anions, and their means are over the cations. The mean bond length averages each kind of bond's median. The formation energy is from the elements' crystals and molecules, whose runs had their own cutoff and k-meshes, with no correction. The electrons' responses are plain r²SCAN's. The spectrum is of independent electrons on a finer mesh, with the empty bands raised by HSE06's shift. Tauc's line is fitted where α is 30,000 to 200,000 per cm, and no gap is given where it ends well below the cells' lowest transitions. The index is at 633 nm, from ε∞ in a finite field, with that spectrum's dispersion.", "check_against_measurements": {"summary": "Against measurements on dense films and bulk glasses of oxides and oxynitrides, this method's mean error, and its root-mean-square error in a change, were: density 1% low and 5% (45 cases); Young's modulus 18% low and 21% (29 cases); index 1% high and 3% (34 cases); dielectric constant κ 3% low and 37% (76 cases); Tauc gap 13% low and 23% (31 cases, and 1 with no value). Over amorphous materials of all sorts, they were 1% high and 2% for 50 bond lengths, and 1% high and 13% for 53 coordination numbers. No formation energy or thermal conductivity was compared.", "properties": {"density": {"bar": "met", "least_change_taken_as_resolved": "12%"}, "Young's modulus": {"bar": "missed, with an error in a change of 21% (23% among films), against a bar of 11% and 64% for predicting no change", "least_change_taken_as_resolved": "26%"}, "refractive index": {"bar": "missed, with an error in a change of 4.1% among films, against a bar of 3.5% and 19% for predicting no change", "least_change_taken_as_resolved": "7%"}, "dielectric constant κ": {"bar": "missed, with an error in a change of 37% (45% among films), against a bar of 15% and 90% for predicting no change", "least_change_taken_as_resolved": "57%"}, "Tauc gap": {"bar": "missed, with an error in a change of 23%, against a bar of 9% and 39% for predicting no change", "least_change_taken_as_resolved": "26%"}, "mean bond length": {"bar": "missed, with an error in a change of 2.7% among films, against a bar of 2% and 22% for predicting no change", "least_change_taken_as_resolved": "4%"}, "mean coordination number": {"bar": "missed, with an error in a change of 13% (15% among films), against a bar of 10% and 69% for predicting no change", "least_change_taken_as_resolved": "17%"}}}, "atoms_in_the_cell": {"Li": 12, "O": 60, "Si": 27}, "density_g_per_cm3": 2.417, "youngs_modulus_gpa": 67.94, "mean_coordination": 3.923, "mean_bond_length_angstrom": 1.732, "formation_energy_ev_per_atom": -2.844, "static_dielectric_constant": 5.862, "refractive_index": 1.533, "tauc_gap_ev": 6.731, "bulk_modulus_gpa": 39.164, "shear_modulus_gpa": 28.054, "electronic_dielectric_constant": 2.322, "hse06_gap_between_levels_at_gamma_ev": 5.789, "failures": [], "structure_from_the_learned_potential": {"cubic_cell_side_angstrom": 10.74, "positions_angstrom": {"Li": [[4.173, 6.16, 4.124], [8.08, 8.505, 4.209], [1.009, 3.875, 6.657], [6.12, 9.267, 9.942], [5.661, 10.434, 1.525], [4.111, 3.817, 8.164], [7.153, 6.42, 4.889], [9.731, 6.423, 5.585], [7.967, 2.529, 8.393], [5.883, 6.934, 0.881], [9.508, 4.934, 8.227], [1.495, 3.319, 8.989]], "O": [[0.531, 2.356, 7.75], [2.617, 7.608, 3.625], [0.217, 10.423, 0.592], [5.661, 3.484, 6.96], [8.989, 1.97, 1.846], [0.123, 5.565, 9.717], [6.448, 1.854, 4.801], [3.37, 6.088, 10.109], [2.34, 10.574, 6.686], [3.491, 4.858, 2.597], [4.049, 2.227, 9.982], [2.237, 6.412, 5.79], [1.203, 7.185, 8.01], [7.361, 10.693, 6.316], [2.352, 4.678, 7.746], [4.379, 9.268, 2.829], [3.814, 7.025, 7.805], [4.162, 1.632, 5.984], [8.543, 7.843, 5.903], [6.448, 2.3, 0.186], [9.105, 3.326, 4.191], [4.774, 4.454, 0.507], [10.655, 6.218, 1.618], [5.64, 7.48, 9.913], [0.525, 2.136, 0.054], [8.659, 0.69, 4.059], [1.875, 4.723, 0.759], [4.375, 0.195, 8.142], [5.563, 7.504, 4.43], [9.869, 4.054, 0.685], [0.95, 8.771, 5.413], [8.462, 6.921, 3.245], [0.038, 0.562, 5.8], [2.08, 8.721, 1.298], [10.339, 8.567, 2.26], [5.352, 5.119, 8.611], [9.451, 0.222, 7.945], [4.595, 2.445, 2.02], [7.627, 8.967, 8.22], [7.486, 4.634, 5.838], [7.038, 0.734, 8.812], [2.628, 2.562, 3.718], [0.26, 1.757, 3.292], [0.179, 6.711, 4.128], [4.708, 10.443, 10.697], [2.226, 0.972, 1.661], [4.024, 6.935, 1.576], [8.911, 2.339, 6.583], [8.775, 1.873, 10.104], [4.56, 9.782, 5.587], [6.575, 9.967, 3.966], [9.342, 7.032, 8.315], [0.114, 8.101, 10.313], [4.769, 3.753, 4.469], [10.085, 4.712, 6.31], [6.873, 6.526, 7.342], [2.274, 0.413, 9.781], [7.315, 10.466, 0.533], [7.857, 4.27, 8.417], [1.974, 10.736, 4.083]], "Si": [[5.319, 2.71, 5.598], [3.911, 0.15, 6.598], [5.222, 9.038, 4.285], [0.488, 8.879, 0.941], [4.649, 6.508, 9.145], [8.069, 7.601, 7.401], [3.266, 8.196, 2.253], [7.366, 1.038, 10.431], [9.961, 7.056, 2.81], [3.907, 0.56, 9.669], [3.881, 3.402, 3.141], [6.67, 4.851, 7.535], [9.724, 2.478, 0.504], [1.359, 0.773, 0.305], [7.899, 10.506, 7.819], [3.439, 5.414, 0.906], [7.256, 0.469, 4.808], [0.028, 7.074, 9.086], [9.417, 1.961, 3.399], [1.287, 10.343, 5.505], [4.976, 2.854, 0.469], [1.782, 1.315, 3.173], [0.326, 5.121, 0.543], [2.434, 6.255, 7.436], [8.883, 3.802, 5.758], [1.497, 7.404, 4.761], [10.205, 1.407, 7.086]]}}, "structure_relaxed_by_dft": {"cubic_cell_side_angstrom": 10.737, "positions_angstrom": {"Li": [[4.161, 6.152, 4.115], [8.102, 8.528, 4.2], [1.023, 3.872, 6.629], [6.131, 9.268, 9.951], [5.676, 10.42, 1.544], [4.112, 3.787, 8.195], [7.145, 6.426, 4.884], [9.739, 6.43, 5.599], [7.955, 2.516, 8.378], [5.91, 6.888, 0.876], [9.519, 4.924, 8.238], [1.486, 3.339, 8.988]], "O": [[0.527, 2.362, 7.743], [2.616, 7.613, 3.616], [0.209, 10.434, 0.595], [5.674, 3.467, 6.968], [8.988, 1.973, 1.839], [0.128, 5.57, 9.715], [6.436, 1.849, 4.793], [3.37, 6.086, 10.1], [2.333, 10.569, 6.692], [3.493, 4.863, 2.596], [4.053, 2.228, 9.977], [2.239, 6.41, 5.784], [1.207, 7.182, 8.006], [7.353, 10.694, 6.321], [2.368, 4.679, 7.743], [4.38, 9.274, 2.821], [3.82, 7.037, 7.8], [4.153, 1.629, 5.992], [8.541, 7.862, 5.905], [6.447, 2.293, 0.196], [9.093, 3.321, 4.189], [4.781, 4.458, 0.505], [10.656, 6.225, 1.612], [5.648, 7.475, 9.914], [0.527, 2.147, 0.044], [8.656, 0.684, 4.058], [1.879, 4.726, 0.762], [4.381, 0.183, 8.143], [5.545, 7.495, 4.427], [9.865, 4.062, 0.681], [0.947, 8.764, 5.411], [8.455, 6.912, 3.25], [0.029, 0.557, 5.798], [2.076, 8.726, 1.291], [10.332, 8.567, 2.265], [5.349, 5.123, 8.598], [9.447, 0.221, 7.947], [4.594, 2.452, 2.028], [7.617, 8.967, 8.228], [7.478, 4.63, 5.84], [7.03, 0.737, 8.814], [2.623, 2.567, 3.723], [0.258, 1.759, 3.29], [0.182, 6.701, 4.122], [4.718, 10.447, 10.707], [2.227, 0.983, 1.655], [4.023, 6.938, 1.567], [8.9, 2.335, 6.579], [8.77, 1.881, 10.094], [4.549, 9.775, 5.584], [6.572, 9.958, 3.972], [9.341, 7.035, 8.312], [0.109, 8.11, 10.308], [4.761, 3.758, 4.481], [10.08, 4.712, 6.307], [6.878, 6.522, 7.34], [2.278, 0.407, 9.779], [7.332, 10.454, 0.537], [7.86, 4.268, 8.426], [1.978, 10.733, 4.083]], "Si": [[5.313, 2.705, 5.603], [3.905, 0.143, 6.602], [5.213, 9.034, 4.282], [0.481, 8.888, 0.942], [4.65, 6.513, 9.14], [8.065, 7.604, 7.404], [3.266, 8.2, 2.244], [7.369, 1.035, 10.435], [9.956, 7.053, 2.809], [3.911, 0.555, 9.668], [3.875, 3.408, 3.15], [6.671, 4.846, 7.537], [9.721, 2.484, 0.497], [1.359, 0.78, 0.3], [7.894, 10.504, 7.822], [3.443, 5.419, 0.904], [7.253, 0.467, 4.808], [0.03, 7.08, 9.082], [9.413, 1.956, 3.393], [1.283, 10.337, 5.504], [4.976, 2.855, 0.474], [1.781, 1.315, 3.172], [0.331, 5.123, 0.545], [2.441, 6.259, 7.429], [8.876, 3.798, 5.755], [1.499, 7.401, 4.752], [10.2, 1.405, 7.082]]}}, "run_times": ["melt and quench on the learned potential PET-MAD-S 1.6 (with VASP's single points, to correct its pressure), 5 runs (96 to 102 atoms): 5,143 to 7,327 s each on 4 vCPUs (AMD EPYC).", "r²SCAN+rVV10 relaxation in VASP, 6 runs (96 to 102 atoms): 245 to 696 s each on 16 vCPUs (AMD EPYC, Intel Xeon).", "r²SCAN response to a field in VASP, 4 runs (96 to 102 atoms): 446 to 2,054 s each on 16 vCPUs (AMD EPYC, Intel Xeon).", "r²SCAN response to a field in VASP (again, by damped steps, as the Born charges had missed their sum rule), 2 runs (99 to 102 atoms): 1,324 to 2,171 s each on 16 vCPUs (AMD EPYC).", "r²SCAN+rVV10 force constants in VASP, 4 runs (96 to 102 atoms): 431 to 564 s each on 16 vCPUs (AMD EPYC).", "r²SCAN+rVV10 elastic constants in VASP, 6 runs (96 to 102 atoms): 497 to 1,005 s each on 16 vCPUs (AMD EPYC, Intel Xeon).", "HSE06 levels in VASP, 4 runs (96 to 102 atoms): 65 to 155 s each on 16 vCPUs (AMD EPYC, Intel Xeon).", "r²SCAN optical spectrum in VASP, 4 runs (96 to 102 atoms): 316 to 636 s each on 16 vCPUs (AMD EPYC, Intel Xeon).", "melt and quench on the learned potential PET-MAD-S 1.6 (96 atoms): 3,851 s on 4 vCPUs (Intel Xeon)."]}